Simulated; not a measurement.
{"formula": "Cu5Au2Si", "space_group": "I4/mmm", "property": "plasma frequency and Fermi velocity", "method": {"name": "r²SCAN", "program": "The DFT code and BoltzTraP2 26.3.1", "known_error": "In our tests on 28 metals, its plasma frequencies missed the measured ones by 13% in the median and were mostly too high, most of all in the magnets Fe and FeSn, at 1.7 and 2.6 times the measured."}, "notes": ["BoltzTraP2 interpolated the bands from 525 irreducible k-points. The sums over the Fermi surface are at 300 K, without spin–orbit coupling. The plasma frequency is Drude's, unscreened. All electrons are taken to have one mean free path λ, which isn't calculated. Correlations that make electrons heavier are left out."], "values": {"plasma_frequency_eV": 7.05, "rms_fermi_velocity_1e5_m_per_s": 9.53, "resistivity_times_mean_free_path_1e-16_ohm_m2": 9.65, "lowest_plasma_frequency_eV": 6.81, "highest_plasma_frequency_eV": 7.17, "resistivity_times_mean_free_path_along_best_axis_1e-16_ohm_m2": 9.14, "resistivity_times_mean_free_path_along_worst_axis_1e-16_ohm_m2": 10.9}, "structure": {"cell": {"a": 4.092, "c": 12.528}, "sites": [["Cu", "2a", 0, 0, 0], ["Cu", "8g", 0, 0.5, 0.1084], ["Au", "4e", 0, 0, 0.2481], ["Si", "2b", 0, 0, 0.5]], "relaxed_in": "r²SCAN", "starting_structure": "a calculated one from the Alexandria database"}, "ground_state": {"method": "r²SCAN", "program": "dft", "energy_above_hull_meV_per_atom": 36, "magnetic_order": "none"}, "notes_on_the_results": {"notes": ["The plasma frequency is 7.17 eV in the ab plane and 6.81 along c, with a root mean square of 7.05. On their own k-mesh, these sums have 0.27 states per eV and atom at the Fermi level.", "The resistivity times λ is 9.14 × 10⁻¹⁶ Ω m² in the ab plane and 10.9 along c, with a harmonic mean of 9.65."]}, "run_times": {"this_property": ["r²SCAN single point with band energies, 2 runs (8 atoms, 400 k-points): 15 s (bands at 87 k-points) and 33 s (bands at 180 k-points) on 4 vCPUs (AMD EPYC).", "r²SCAN single point with band energies, 3 runs (8 atoms, 400 k-points): from 10 s to 14 s (both of those: bands at 320 k-points) on 16 vCPUs (AMD EPYC), summing to 38 s.", "BoltzTraP2, band interpolation and Boltzmann transport, 3 runs (8 atoms, 5 bands): from 10 s (87 irreducible k-points) to 16 s (525 irreducible k-points) on 4 vCPUs (AMD EPYC), summing to 38 s.", "Together these used 16 vCPU-minutes."]}}